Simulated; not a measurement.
{"material": "Hf0.5Zr0.5O2 with Al on 3.12% of the cation sites, Ga on 3.12% of the cation sites and compensating vacancies on 1.56% of the O sites, stress-free", "series": ["Hf0.5Zr0.5O2 with 1 X on cation sites, 1 Ga on cation sites and 1 anion vacancy, in a cell of 32 formula units, stress-free: the element X changes", "Hf0.5Zr0.5O2 with 1 Al on cation sites, 1 X on cation sites and 1 anion vacancy, in a cell of 32 formula units, stress-free: the element X changes", "Fluorite oxides with 1 Al on cation sites, 1 Ga on cation sites and 1 anion vacancy, in a cell of 32 formula units, stress-free: the host changes", "Hf0.5Zr0.5O2 with n Al on cation sites, n Ga on cation sites and n anion vacancies, in a cell of 32 formula units, stress-free: the number n changes"], "method": "Plane-wave PAW DFT in our DFT code, with static nuclei, in a neutral periodic cell of 32 formula units, Hf15Zr15AlGaO63. Structures were searched with the learned potential PET-MAD, which also proposed the steps, and relaxed on r²SCAN+rVV10's forces at the k-point (¼, ¼, ¼). Values in r²SCAN, PBEsol and LDA are each relaxed again in that functional, on its own lattice, and HSE06's are single points on the r²SCAN+rVV10 structures. Energies, gaps and charges are taken on four k-points that include Γ, after a search for lower electronic states, which also tries spin in the main method, and in the others if the gap is narrow. A gap is between the last filled and the first empty level there, a defect's included. The smooth cutoff is centred at 570 eV, or 510 eV in HSE06. The cell's edges are free and its angles held. The polar phase's long axis is a, its polar and spacer layers alternate along b, and its polar axis is c. Space groups are those of the pure oxides. The starting state was tested for a plateau by relaxing its atoms further, towards 0.001 eV/Å, and then its cell if they moved, and any fall of over 0.5 meV per formula unit was kept. The reversed states and any minimum on a route weren't tested so. The cations are in one fixed quasi-random arrangement. Coordinations are Hoppe's effective ones, with their weighted bond lengths. The dopants' and vacancies' sites aren't searched again in the reversed state, so it can differ in energy. Uniform reversal is a climbing elastic band on which the rows of anions along c are held in step, as is the ions' net shift along a and b. The atoms are otherwise free. A barrier is its top over the starting state. That top wasn't tested for a second unstable direction, so a lower way may lie beside it. The polarisation is half the charge that a reversal moves along c, by Berry phases. Those phases, and the images' and the reversed state's energies, are at (¼, ¼, ¼). The steepest slope is the field along c at which the band's own path would run downhill throughout. Nothing is relaxed in a field, so it only estimates the intrinsic coercive field. Real films switch by nuclei and moving walls, at lower fields. The free path holds no atoms, and its barrier depends on the cell's size. It was searched with PET-MAD, on which its way between the saddles rests. The other methods have only the saddle that is highest in the main one.", "known_errors": ["The checks against measurements give mean differences, for r²SCAN+rVV10 unless another method is named. Our marks were set beforehand. A value's is in brackets, and changes between compositions or stresses have to be within 50% of their size, with 80% going the right way.", "The polarisation by the tetragonal route, against spontaneous ones inferred from Y-doped HfO2 films: 12% off on 3 values (mark 20%). This met our marks.", "That polarisation, against √3 times the remanent one of (111) HfO2 films with Ce, Y or Zr: 2.1 times as large on 5 values (mark 20%); the changes are 46% off; 2 of 2 go the right way. This missed our marks. A remanent value counts only the part of a film that is polar and switches.", "The steepest slope of a uniform reversal's energy against its polarisation, on the route where it's least, against the coercive fields along c of (111) HfO2 films with Ce, Y or Zr: 7.7 times as large on 5 values (mark 50%). This missed our marks. Films switch by nuclei and moving walls.", "Barriers have no measured values. Other dopants weren't checked, nor the effects of vacancies or strain.", "VASP's r²SCAN+rVV10 differs by 4% on 22 barriers (of 74 meV per formula unit on average).", "In undoped crystals, on 24 barriers (of 106 meV per formula unit on average), the differences from the RPA are 5% for r²SCAN+rVV10, 7% for r²SCAN, 5% for PBEsol, 9% for LDA and 12% for HSE06.", "The free path is searched twice, the second time harder, and the lower sound one is kept. ", "Our DFT code warns that the Berry phases' mesh is coarse, but 2×2×4 k-points changed 15 polarisations by 0.3% at most.", "Another quasi-random arrangement of the dopants changed 48 uniform barriers by 11% on average, and 37 meV per formula unit at most."], "starting_state": {"r²SCAN+rVV10": {"a_b_c_A": [5.242, 5.023, 5.056], "volume_per_cation_site_A3": 33.28, "by_element": {"Al": {"coordination": 4.1, "bond_A": 1.854, "bader_charge_e": 2.59}, "Hf": {"coordination": 6.6, "bond_A": 2.127, "bader_charge_e": 2.73}, "Zr": {"coordination": 6.5, "bond_A": 2.135, "bader_charge_e": 2.69}, "Ga": {"coordination": 5.7, "bond_A": 2.005, "bader_charge_e": 2.02}, "O": {"coordination": 3.3, "bond_A": 2.117, "bader_charge_e": -1.36}}, "mean_anion_shifts_from_fluorite_A": {"tetragonal_along_a": 0.353, "polar_along_c": 0.243, "antipolar_along_c": 0.248}}, "gap_eV": {"r²SCAN+rVV10": 4.03, "HSE06": 5.15}}, "uniform_reversal": {"by the tetragonal structure": {"motion": "The threefold oxygens go back through their fluorite sites, and the same layers end polar.", "barrier_meV_per_formula_unit": {"r²SCAN+rVV10": 47.6, "r²SCAN": 45.4, "PBEsol": 45.0, "LDA": 46.1, "HSE06": 43.3}, "polarisation_uC_per_cm2": {"r²SCAN+rVV10": 44.2, "r²SCAN": 42.0, "PBEsol": 45.6, "LDA": 47.9}, "steepest_slope_as_a_field_there_and_back_MV_per_cm": {"r²SCAN+rVV10": [8.5, 5.3], "r²SCAN": [8.5, 5.5], "PBEsol": [8.6, 5.8], "LDA": [8.3, 5.2]}, "reversed_state's_energy_meV_per_formula_unit": {"r²SCAN+rVV10": 36.9, "r²SCAN": 35.0, "PBEsol": 32.9, "LDA": 36.6}, "r²SCAN+rVV10": {"tetragonal_minimum": "a distorted one, in which only 61% of the Hf and Zr that could have eight bonds keep them", "anions'_mean_travel_against_the_cations_A": 0.476, "effective_charge_of_an_anion_over_that_travel_e": -1.96, "images": {"charge_switched_uC_per_cm2": [0.0, 6.5, 13.2, 19.6, 24.8, 36.6, 47.6, 54.7, 63.6, 73.2, 77.4, 82.5, 88.4], "energy_meV_per_formula_unit": [0.0, 5.5, 17.1, 25.9, 28.0, 21.7, 16.5, 23.3, 38.6, 47.8, 46.3, 40.9, 36.9], "largest_force_left_eV_per_A": 0.03}}, "top": {"r²SCAN+rVV10": {"a_b_c_A": [5.242, 5.05, 5.06], "volume_per_cation_site_A3": 33.49, "by_element": {"Al": {"coordination": 4.4, "bond_A": 1.889, "bader_charge_e": 2.59}, "Hf": {"coordination": 6.3, "bond_A": 2.116, "bader_charge_e": 2.73}, "Zr": {"coordination": 6.1, "bond_A": 2.121, "bader_charge_e": 2.68}, "Ga": {"coordination": 4.7, "bond_A": 1.945, "bader_charge_e": 2.02}, "O": {"coordination": 3.1, "bond_A": 2.106, "bader_charge_e": -1.36}}, "mean_anion_shifts_from_fluorite_A": {"tetragonal_along_a": 0.336, "polar_along_c": -0.146, "antipolar_along_c": -0.143}}, "gap_eV": {"r²SCAN+rVV10": 4.02, "HSE06": 5.14}}}, "with the layers changing roles": {"motion": "The spacer layers turn polar as the polar ones turn into spacers. Halfway is the Pbcn structure, or the tetragonal one where the antipolar shift vanishes.", "barrier_meV_per_formula_unit": {"r²SCAN+rVV10": 44.4, "r²SCAN": 42.4, "PBEsol": 43.9, "LDA": 44.9, "HSE06": 41.6}, "polarisation_uC_per_cm2": {"r²SCAN+rVV10": 44.6, "r²SCAN": 42.4, "PBEsol": 45.8, "LDA": 48.2}, "steepest_slope_as_a_field_there_and_back_MV_per_cm": {"r²SCAN+rVV10": [8.3, 6.4], "r²SCAN": [8.6, 5.5], "PBEsol": [8.5, 6.6], "LDA": [7.7, 6.7]}, "reversed_state's_energy_meV_per_formula_unit": {"r²SCAN+rVV10": 24.4, "r²SCAN": 23.2, "PBEsol": 23.6, "LDA": 26.6}, "antipolar_shift_near_halfway_A": {"r²SCAN+rVV10": 0.05, "r²SCAN": 0.05, "PBEsol": 0.05, "LDA": 0.03}, "r²SCAN+rVV10": {"anions'_mean_travel_against_the_cations_A": 0.481, "effective_charge_of_an_anion_over_that_travel_e": -1.96, "images": {"charge_switched_uC_per_cm2": [0.0, -0.3, -0.6, 4.3, 10.1, 15.9, 22.2, 30.5, 49.7, 66.1, 67.7, 71.0, 77.5, 83.5, 89.1], "energy_meV_per_formula_unit": [0.0, 0.1, 0.1, 2.3, 10.1, 20.1, 27.6, 28.9, 32.7, 44.5, 44.3, 42.9, 36.3, 28.4, 24.4], "largest_force_left_eV_per_A": 0.07}}, "top": {"r²SCAN+rVV10": {"a_b_c_A": [5.231, 5.049, 5.056], "volume_per_cation_site_A3": 33.38, "by_element": {"Al": {"coordination": 4.0, "bond_A": 1.851, "bader_charge_e": 2.58}, "Hf": {"coordination": 6.2, "bond_A": 2.117, "bader_charge_e": 2.73}, "Zr": {"coordination": 6.2, "bond_A": 2.127, "bader_charge_e": 2.69}, "Ga": {"coordination": 5.1, "bond_A": 1.971, "bader_charge_e": 2.03}, "O": {"coordination": 3.1, "bond_A": 2.106, "bader_charge_e": -1.36}}, "mean_anion_shifts_from_fluorite_A": {"tetragonal_along_a": 0.32, "polar_along_c": -0.106, "antipolar_along_c": 0.115}}, "gap_eV": {"r²SCAN+rVV10": 4.13, "HSE06": 5.24}}}, "across the cation planes": {"motion": "The threefold oxygens go on through a plane of cations, by the Pbcm structure. That moves charge the opposite way to the other two routes.", "barrier_meV_per_formula_unit": {"r²SCAN+rVV10": 137.1, "r²SCAN": 150.4, "PBEsol": 137.5, "LDA": 133.4, "HSE06": 167.0}, "polarisation_uC_per_cm2": {"r²SCAN+rVV10": 71.7, "r²SCAN": 73.2, "PBEsol": 70.8, "LDA": 70.5}, "steepest_slope_as_a_field_there_and_back_MV_per_cm": {"r²SCAN+rVV10": [16.3, 14.7], "r²SCAN": [16.8, 15.1], "PBEsol": [16.5, 15.1], "LDA": [17.3, 16.1]}, "reversed_state's_energy_meV_per_formula_unit": {"r²SCAN+rVV10": 7.9, "r²SCAN": 7.6, "PBEsol": 6.6, "LDA": 7.0}, "r²SCAN+rVV10": {"anions'_mean_travel_against_the_cations_A": 0.75, "effective_charge_of_an_anion_over_that_travel_e": -2.02, "images": {"charge_switched_uC_per_cm2": [0.0, 7.3, 18.1, 32.8, 51.8, 74.8, 93.5, 110.6, 124.9, 135.9, 143.5], "energy_meV_per_formula_unit": [0.0, 7.7, 38.9, 81.5, 118.1, 137.0, 122.6, 87.5, 46.4, 16.3, 7.9], "largest_force_left_eV_per_A": 0.04}}, "top": {"r²SCAN+rVV10": {"a_b_c_A": [5.248, 4.956, 4.992], "volume_per_cation_site_A3": 32.46, "by_element": {"Al": {"coordination": 4.7, "bond_A": 1.872, "bader_charge_e": 2.58}, "Hf": {"coordination": 6.2, "bond_A": 2.117, "bader_charge_e": 2.72}, "Zr": {"coordination": 6.2, "bond_A": 2.126, "bader_charge_e": 2.67}, "Ga": {"coordination": 5.5, "bond_A": 2.017, "bader_charge_e": 2.01}, "O": {"coordination": 3.1, "bond_A": 2.096, "bader_charge_e": -1.36}}, "mean_anion_shifts_from_fluorite_A": {"tetragonal_along_a": 0.365, "polar_along_c": 0.627, "antipolar_along_c": 0.627}}, "gap_eV": {"r²SCAN+rVV10": 3.89, "HSE06": 4.98}}}}, "easiest_uniform_route": {"r²SCAN+rVV10": "with the layers changing roles", "r²SCAN": "with the layers changing roles", "PBEsol": "with the layers changing roles or by the tetragonal structure (within 2 meV)", "HSE06": "with the layers changing roles or by the tetragonal structure (within 2 meV)"}, "lowest_free_path_found": {"search": "PET-MAD relaxed 14 paths, towards 3 reversed states. The one that was kept, by its r²SCAN+rVV10 top, began as the route with the layers changing roles, taken as a moving front. It has 2 high summits in PET-MAD, of which r²SCAN+rVV10 refined 1.", "barrier_meV_per_formula_unit": {"r²SCAN+rVV10": 31.0, "r²SCAN": 29.0, "PBEsol": 30.5, "LDA": 32.1, "HSE06": 27.6}, "r²SCAN+rVV10": {"barrier_eV_per_cell": 0.99, "barrier_over_the_lowest_uniform_one": 0.7, "rows_of_oxygen_at_the_top": {"under a fifth of the way": 0, "on their way": 5, "over four fifths of the way": 11}}, "top": {"r²SCAN+rVV10": {"a_b_c_A": [5.239, 5.039, 5.064], "volume_per_cation_site_A3": 33.42, "by_element": {"Al": {"coordination": 4.0, "bond_A": 1.837, "bader_charge_e": 2.58}, "Hf": {"coordination": 6.5, "bond_A": 2.124, "bader_charge_e": 2.73}, "Zr": {"coordination": 6.3, "bond_A": 2.129, "bader_charge_e": 2.69}, "Ga": {"coordination": 4.8, "bond_A": 1.942, "bader_charge_e": 2.02}, "O": {"coordination": 3.2, "bond_A": 2.108, "bader_charge_e": -1.36}}, "mean_anion_shifts_from_fluorite_A": {"tetragonal_along_a": 0.337, "polar_along_c": -0.156, "antipolar_along_c": 0.17}}, "gap_eV": {"r²SCAN+rVV10": 4.03, "HSE06": 5.13}}}, "changes": {"from": "Hf0.5Zr0.5O2, stress-free", "the barrier to uniform reversal by the tetragonal structure, in meV per formula unit": {"r²SCAN+rVV10": -14.6, "r²SCAN": -15.7, "PBEsol": -14.2, "LDA": -10.8, "HSE06": -16.1, "methods_agree_on_the_sign": "yes"}, "the barrier to uniform reversal with the layers changing roles, in meV per formula unit": "Not compared, as the two cases' bands pass by different structures halfway.", "the barrier to uniform reversal across the cation planes, in meV per formula unit": {"r²SCAN+rVV10": -11.1, "r²SCAN": -11.4, "PBEsol": -14.9, "LDA": -14.9, "HSE06": -14.5, "methods_agree_on_the_sign": "yes"}, "the barrier on the lowest free path found, in meV per formula unit": {"methods_agree_on_the_sign": "yes", "note": "The two paths lead to different reversed states, by different routes, which the methods can rank differently."}, "the polarisation that reverses by the tetragonal structure, in μC/cm²": {"r²SCAN+rVV10": -9.6, "r²SCAN": -10.0, "PBEsol": -8.9, "LDA": -8.8, "methods_agree_on_the_sign": "yes"}, "the polarisation that reverses across the cation planes, in μC/cm²": {"r²SCAN+rVV10": 4.4, "r²SCAN": 4.7, "PBEsol": 3.8, "LDA": 3.8, "methods_agree_on_the_sign": "yes"}}, "r²SCAN+rVV10_structure_at_the_top_with_the_layers_changing_roles": {"cell_A": [[10.461, 0.0, 0.0], [0.0, 10.098, 0.0], [0.0, 0.0, 10.112]], "fractional_positions": {"Al": "0.9990 0.0019 0.0130", "Hf": "0.0105 0.9961 0.5285; 0.9927 0.2478 0.7775; 0.0136 0.4958 0.5182; 0.9960 0.7595 0.2654; 0.2612 0.2638 0.5190; 0.2599 0.7410 0.5058; 0.4981 0.2531 0.2783; 0.4877 0.2591 0.7834; 0.5105 0.4981 0.0315; 0.5135 0.4945 0.5248; 0.4966 0.7474 0.2746; 0.7360 0.9957 0.7760; 0.7569 0.2479 0.0252; 0.7615 0.2503 0.5271; 0.7557 0.7557 0.0276", "Zr": "0.9964 0.2436 0.2598; 0.0069 0.5021 0.0209; 0.9776 0.7537 0.7688; 0.2408 0.0091 0.2682; 0.2567 0.0179 0.7547; 0.2581 0.2721 0.0366; 0.2432 0.5003 0.7703; 0.2582 0.7496 0.0301; 0.5013 0.9964 0.0288; 0.5048 0.9928 0.5234; 0.4839 0.7542 0.7757; 0.7451 0.9965 0.2752; 0.7523 0.4944 0.2747; 0.7405 0.4911 0.7758; 0.7569 0.7494 0.5203", "Ga": "0.2321 0.5048 0.2726", "O": "0.1563 0.1338 0.1378; 0.0849 0.1102 0.3775; 0.1608 0.1176 0.6160; 0.0815 0.0843 0.8748; 0.1011 0.3771 0.1462; 0.1600 0.3803 0.3958; 0.1040 0.3653 0.6478; 0.1425 0.3725 0.8968; 0.1624 0.6177 0.1383; 0.0902 0.6228 0.3804; 0.1625 0.6109 0.6227; 0.0923 0.6399 0.8867; 0.0954 0.8771 0.1040; 0.1491 0.8675 0.3865; 0.1033 0.8762 0.6696; 0.4078 0.1460 0.1291; 0.3407 0.1290 0.3854; 0.4072 0.1285 0.6415; 0.3287 0.1571 0.8785; 0.3534 0.4007 0.1633; 0.4131 0.3614 0.4163; 0.3554 0.3798 0.6548; 0.3943 0.3928 0.9049; 0.4169 0.6536 0.1146; 0.3433 0.6193 0.3706; 0.4118 0.6339 0.6260; 0.3316 0.6460 0.8737; 0.3507 0.8891 0.1473; 0.3997 0.8680 0.3968; 0.3492 0.8773 0.6379; 0.3745 0.8915 0.8938; 0.6578 0.1088 0.1269; 0.5873 0.1078 0.3775; 0.6642 0.1043 0.6234; 0.5783 0.1050 0.8748; 0.6055 0.3642 0.1500; 0.6560 0.3660 0.3994; 0.6040 0.3603 0.6502; 0.6418 0.3614 0.9016; 0.6629 0.6084 0.1261; 0.5940 0.6090 0.3777; 0.6663 0.6030 0.6232; 0.5800 0.6044 0.8715; 0.6005 0.8648 0.1468; 0.6471 0.8649 0.3966; 0.6000 0.8626 0.6486; 0.6387 0.8632 0.8994; 0.9113 0.1198 0.1159; 0.8375 0.1411 0.3743; 0.9146 0.1357 0.6275; 0.8281 0.1465 0.8671; 0.8543 0.3714 0.1470; 0.9061 0.3813 0.3946; 0.8560 0.3777 0.6502; 0.8961 0.3828 0.8982; 0.9097 0.6324 0.1297; 0.8439 0.6414 0.3734; 0.9116 0.6344 0.6254; 0.8333 0.6394 0.8782; 0.8466 0.8675 0.1601; 0.9021 0.8838 0.4002; 0.8489 0.8805 0.6494; 0.8986 0.8902 0.9075"}}, "run_times": ["tighter r²SCAN+rVV10 relaxations of the phases in our DFT code, 13 runs (95 atoms): 45 to 271 s each on 8 vCPUs (AMD EPYC, Intel Xeon).", "one route's r²SCAN+rVV10 relaxations and elastic bands in our DFT code, with starts and steps from PET-MAD, 4 runs (95 atoms): 1,040 to 2,962 s each on 8 vCPUs (Intel Xeon).", "a search for paths with PET-MAD, and its r²SCAN+rVV10 saddles in our DFT code, 2 runs (95 atoms): 1,104 to 1,684 s each on 16 vCPUs (AMD EPYC, Intel Xeon).", "r²SCAN+rVV10 single points in our DFT code, with a search for lower electronic states and Bader charges (95 atoms): 2,284 s on 8 vCPUs (Intel Xeon).", "the phases, bands and saddle relaxed again in r²SCAN, in our DFT code, with steps from PET-MAD (95 atoms): 3,209 s on 8 vCPUs (Intel Xeon).", "tighter r²SCAN relaxations of the phases in our DFT code (95 atoms): 359 s on 8 vCPUs (Intel Xeon).", "r²SCAN single points in our DFT code, with a search for lower electronic states (95 atoms): 1,332 s on 8 vCPUs (Intel Xeon).", "the phases, bands and saddle relaxed again in PBEsol, in our DFT code, with steps from PET-MAD (95 atoms): 1,143 s on 8 vCPUs (Intel Xeon).", "tighter PBEsol relaxations of the phases in our DFT code (95 atoms): 231 s on 8 vCPUs (AMD EPYC).", "PBEsol single points in our DFT code, with a search for lower electronic states (95 atoms): 279 s on 8 vCPUs (Intel Xeon).", "the phases, bands and saddle relaxed again in LDA, in our DFT code, with steps from PET-MAD (95 atoms): 1,849 s on 8 vCPUs (Intel Xeon).", "tighter LDA relaxations of the phases in our DFT code (95 atoms): 200 s on 8 vCPUs (AMD EPYC).", "LDA single points in our DFT code, with a search for lower electronic states (95 atoms): 325 s on 8 vCPUs (Intel Xeon).", "HSE06 single points in our DFT code, with a search for lower electronic states (95 atoms): 3,400 s on 16 vCPUs (Intel Xeon).", "r²SCAN+rVV10 single points in our DFT code, with a search for lower electronic states and Berry phases (95 atoms): 2,597 s on 8 vCPUs (AMD EPYC).", "r²SCAN single points in our DFT code, with a search for lower electronic states and Berry phases (95 atoms): 2,235 s on 8 vCPUs (Intel Xeon).", "PBEsol single points in our DFT code, with a search for lower electronic states and Berry phases (95 atoms): 714 s on 8 vCPUs (Intel Xeon).", "LDA single points in our DFT code, with a search for lower electronic states and Berry phases (95 atoms): 479 s on 8 vCPUs (AMD EPYC).", "r²SCAN+rVV10 single points in our DFT code, with a search for lower electronic states, 2 runs (95 atoms): 191 to 1,811 s each on 8 vCPUs (Intel Xeon)."]}